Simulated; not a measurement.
{"formula": "Pt2PdSi", "space_group": "Cmcm", "property": "plasma frequency and Fermi velocity", "method": {"name": "r²SCAN", "program": "The DFT code and BoltzTraP2 26.3.1", "known_error": "In our tests on 28 metals, its plasma frequencies missed the measured ones by 13% in the median and were mostly too high, most of all in the magnets Fe and FeSn, at 1.7 and 2.6 times the measured."}, "notes": ["BoltzTraP2 interpolated the bands from 303 irreducible k-points. The sums over the Fermi surface are at 300 K, without spin–orbit coupling. The plasma frequency is Drude's, unscreened. All electrons are taken to have one mean free path λ, which isn't calculated. Correlations that make electrons heavier are left out."], "structure": {"cell": {"a": 3.683, "b": 8.912, "c": 7.205}, "sites": [["Pt", "8f", 0, 0.1416, 0.0552], ["Pd", "4c", 0, 0.4402, 0.25], ["Si", "4c", 0, 0.7306, 0.25]], "relaxed_in": "r²SCAN", "starting_structure": "a calculated one from the Alexandria database"}, "values": {"plasma_frequency_eV": 5.18, "rms_fermi_velocity_1e5_m_per_s": 6.0, "resistivity_times_mean_free_path_1e-16_ohm_m2": 11.7, "lowest_plasma_frequency_eV": 4.88, "highest_plasma_frequency_eV": 5.36, "resistivity_times_mean_free_path_along_best_axis_1e-16_ohm_m2": 11.0, "resistivity_times_mean_free_path_along_worst_axis_1e-16_ohm_m2": 13.1}, "ground_state": {"method": "r²SCAN", "program": "dft", "energy_above_hull_meV_per_atom": 29, "magnetic_order": "none"}, "notes_on_the_results": {"notes": ["The plasma frequency is 5.36 eV along c, 5.27 along b and 4.88 along a, with a root mean square of 5.18. On their own k-mesh, these sums have 0.42 states per eV and atom at the Fermi level.", "The resistivity times λ is 11.0 × 10⁻¹⁶ Ω m² along c, 11.1 along b and 13.1 along a, with a harmonic mean of 11.7."]}, "run_times": {"this_property": ["r²SCAN single point with band energies (8 atoms, 432 k-points, bands at 124 k-points): 19 s on 4 vCPUs (AMD EPYC).", "r²SCAN single point with band energies, 2 runs (8 atoms, 432 k-points): 10 s (bands at 303 k-points) and 12 s (bands at 320 k-points) on 16 vCPUs (AMD EPYC).", "BoltzTraP2, band interpolation and Boltzmann transport, 2 runs (8 atoms, 5 bands): 6 s (124 irreducible k-points) and 6 s (303 irreducible k-points) on 4 vCPUs (AMD EPYC).", "Together these used 7.9 vCPU-minutes."]}}